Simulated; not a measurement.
{"formula": "CaMgBr4", "space_group": "C2/m", "property": "Bader charges", "method": {"name": "r²SCAN+rVV10, with Bader's analysis of the density", "program": "our DFT code", "known_error": "In our tests on over 100 crystals, our DFT code's and VASP's mean charges of an element differed by 0.01 e in the median, and by about 0.3 e at most, in perchlorates, where our DFT code's match a calculation with all the electrons."}, "notes": ["A Bader charge is not an oxidation state: in a salt it's usually smaller, and in an alloy it also counts how the atoms share the space.", "Our own script averages the atoms' charges, and gives any maximum of the density on a bond between two like atoms of a non-metal or metalloid to those atoms.", "The remaining notes are on the crystal's structure and ground state.", "The gap of a halide in r²SCAN+rVV10 is typically 25 to 35% too narrow, by our tests."], "structure": {"cell": {"a": 14.31, "b": 4.009, "c": 7.01, "beta": 118.88}, "sites": [["Ca", "2a", 0, 0, 0], ["Mg", "2d", 0, 0.5, 0.5], ["Br", "4i", 0.1209, 0, 0.769], ["Br", "4i", 0.3767, 0, 0.6895]], "relaxed_in": "r²SCAN+rVV10", "starting_structure": "a calculated one from the Alexandria database"}, "values": {"mean_charges_e": {"Ca": 1.55, "Mg": 1.72, "Br": -0.82}, "mean_basin_volumes_Å3": {"Ca": 13.4, "Mg": 6.1, "Br": 39.0}}, "ground_state": {"method": "r²SCAN+rVV10", "program": "our DFT code", "energy_above_hull_meV_per_atom": 19, "magnetic_order": "none"}, "run_times": {"this_property": ["Our DFT code, r²SCAN+rVV10 single point with Bader charges (6 atoms, 243 k-points): 23 s on 4 vCPUs (Intel Xeon)."]}}